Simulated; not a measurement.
{"property": "hyperfine couplings of a paramagnetic defect, as ESR and ENDOR would see them", "host": "hafnon, HfSiO₄", "formula": "HfSiO4", "defect": "La on a site of Hf next to a vacancy of O", "symbol": "La_Hf–v_O", "charge": 0, "spin_S": "1/2", "method": "Every coupling is calculated by DFT, and not measured, in the plane-wave PAW program VASP 6.6.1 (a patched build), with the tensors as in Szász, Hornos, Marsman and Gali (Phys. Rev. B 88, 075202). Each is under its method's name: the screened hybrid HSE06; DD-PBE0, an unscreened hybrid with a share of 1/ε∞ = 0.269 of exact exchange (with ε∞ from r²SCAN in our DFT code); the meta-GGA r²SCAN; or the GGA PBEsol. With less exact exchange a trapped carrier tends to spread further. The cell has 180 sites, on r²SCAN's lattice from our DFT code, with the Γ point alone, a cutoff of 400 eV and the PAW files Hf_sv, La_GW, O and Si_GW. The starting structure and the spin came from an earlier search over sites, shapes and spins, in r²SCAN and HSE06 in our DFT code. HSE06 relaxed it at that spin, aiming at forces under 0.05 eV/Å. Each method was then made self-consistent at that one structure and spin, from HSE06's orbitals. The contact term includes VASP's perturbative term for the core's polarisation at O, which VASP finds with a GGA's potential in every method. It leaves out the frozen core's polarisation at Hf, La and Si. No quadrupole coupling is given for La and Hf, as the field gradient there depends too much on the PAW file or on spin–orbit coupling. The calculation is scalar-relativistic, with no spin–orbit coupling, and so has no g shift and no orbital term. It has no vibrations either. Nuclear spins, moments and abundances are from EasySpin's table, after Stone (IAEA INDC(NDS)-0658 and 0650).", "lab_check": "For nuclei other than transition-metal guests' own, the method passed its check against 73 measured couplings of 45 centres: HSE06's median error in a coupling's size was 7%, with 65 within 30%. DD-PBE0's was 7%, r²SCAN's 10% and PBEsol's 19%. HSE06's median error in 16 measured quadrupole couplings' sizes was 8%, and 58 of 71 centres had the point group of their source's model. Signs weren't checked, and many of the measured values were read from abstracts or from others' tables. Another 8 measured centres have no finished calculation.", "known_error": "In tests in HSE06 on a few centres, the largest coupling of the atom with the most spin changed by up to 7% in a cell twice as large (5 centres, in SiC, AlN, Si₃N₄ and HfO₂), by up to 3% with a higher cutoff and finer grids (9 centres), and by under 1% when relaxed further (10). In the first two of those tests, weaker couplings changed by up to 11% and 6%. All of those were at the Γ point. For five more centres in smaller cells of InGaZnO₄, In₂O₃ and ZnO, three of them at a mean-value point, the higher cutoff and finer grids changed none by over 4%. In narrower gaps the spin reaches further, and the errors are larger: for Se⁺ in Si, in PBEsol, 512 sites on a mesh changed the nearest Si's coupling by about 20%, and a weaker one by over a factor of two. Each PAW file was tested on a few small radicals or free ions, against all-electron X2C in PySCF in the same functional, with the coupling's operator by our own code. Each isotope below has VASP's error in a for the worst test with s-like spin, and for the worst with pure p or d spin, whose a comes from polarisation alone, where there was such a test. Those errors are percentages of the all-electron HSE06 value, and a positive one lies on the side away from zero. With p or d spin, much of r²SCAN's and PBEsol's difference from HSE06 in a is this error in the core's treatment, so b and the atoms' spins compare the functionals more fairly. The field gradients weren't tested in that way. Quadrupole couplings of B, Zn, Ga, Ge and In may be somewhat off. Searching 61 defects again, with three times the random moves, found a lower state at 7 of their 183 stable charges (4%).", "definitions": "Couplings are for H = S·A·I, with the state's whole spin S, and include the sign of the isotope's magnetic moment. The isotropic part a is the contact term. The axial part b is half of the dipolar principal value of largest size, so an axial tensor has a + 2b along its axis and a − b across it. At g = 2, 28.0 MHz splits a line by 1 mT. Vzz is the electric field gradient's principal value of largest size, and η is |Vxx − Vyy|/|Vzz|. In the methods other than HSE06, b and Vzz are from the principal values whose axes lie nearest to HSE06's. An atom's spin is the net spin, in electrons, of all the space that is nearer to it than to any other atom, so a vacancy's is shared among its neighbours. The parts by angular momentum are those within its PAW sphere, which misses much of a diffuse orbital and can take in some of a neighbour's. Places are in Å from the defect's middle. They and the axes are in the Cartesian frame of the primitive cell below. A small v is a vacancy.", "notes": ["In the search this charge was never the lowest, at any Fermi level in the gap, so it would be seen only out of equilibrium, as after light or irradiation."], "structure_in_HSE06": {"in_words": "One La lies on an 8-fold site of Hf, with 7 O at 2.30 to 2.46 Å. A 3-fold site of O is empty, 2.04 Å from the La.", "atoms_as_element_x_y_z_spin": ["La 0.00 1.00 0.19 0.08", "Si 0.00 -2.25 -1.30 0.55", "O 2.27 1.07 0.59 0.00", "O -2.27 1.06 0.59 0.00", "O 0.00 3.28 -0.15 0.00", "O 0.00 -3.36 -0.13 0.09", "O -1.29 1.03 -1.86 0.01", "O 1.29 1.03 -1.86 0.01", "O 0.00 -0.27 2.26 0.01", "Hf 0.00 -2.32 1.86 0.04", "O 0.00 2.31 2.27 0.00", "O 2.02 -2.15 1.29 0.02", "O -2.02 -2.15 1.29 0.02", "O -1.22 -2.22 -2.35 0.06", "O 1.23 -2.23 -2.36 0.06"]}, "spin_on_all_atoms_by_element": {"HSE06": {"Hf": 0.05, "La": 0.08, "O": 0.31, "Si": 0.56}, "DD-PBE0": {"Hf": 0.05, "La": 0.08, "O": 0.31, "Si": 0.56}, "r²SCAN": {"Hf": 0.06, "La": 0.08, "O": 0.32, "Si": 0.55}, "PBEsol": {"Hf": 0.07, "La": 0.08, "O": 0.33, "Si": 0.52}}, "isotopes": {"¹³⁹La": {"I": "7/2", "γ/2π_MHz/T": 6.061, "Q_barn": 0.2, "natural_abundance_percent": 99.91, "tests_on_radicals": {"with pure d spin": "none", "with s-like spin": {"all_electron_a_in_HSE06_MHz": 2920, "VASP's_error_percent": {"HSE06": -8, "r²SCAN": -11, "PBEsol": -17}}, "VASP's_error_in_b_in_HSE06_percent": -2}}, "²⁹Si": {"I": "1/2", "γ/2π_MHz/T": -8.465, "natural_abundance_percent": 4.6832, "tests_on_radicals": {"with s-like spin": {"all_electron_a_in_HSE06_MHz": -416, "VASP's_error_percent": {"HSE06": 1, "r²SCAN": -5, "PBEsol": 2}}, "with pure p spin": {"all_electron_a_in_HSE06_MHz": -145, "VASP's_error_percent": {"HSE06": 3, "r²SCAN": -15, "PBEsol": 8}}, "VASP's_error_in_b_in_HSE06_percent": -1}}, "¹⁷O": {"I": "5/2", "γ/2π_MHz/T": -5.774, "Q_barn": -0.0256, "natural_abundance_percent": 0.038, "tests_on_radicals": {"with s-like spin": {"all_electron_a_in_HSE06_MHz": -275, "VASP's_error_percent": {"HSE06": 3, "r²SCAN": 15, "PBEsol": 6}}, "with pure p spin": {"all_electron_a_in_HSE06_MHz": -58.8, "VASP's_error_percent": {"HSE06": 5, "r²SCAN": 69, "PBEsol": 19}}, "VASP's_error_in_b_in_HSE06_percent": 2}}, "¹⁷⁷Hf": {"I": "7/2", "γ/2π_MHz/T": 1.728, "Q_barn": 3.37, "natural_abundance_percent": 18.6, "tests_on_radicals": {"with pure d spin": "none", "with s-like spin": {"all_electron_a_in_HSE06_MHz": 511, "VASP's_error_percent": {"HSE06": 10, "r²SCAN": 10, "PBEsol": 12}}, "VASP's_error_in_b_in_HSE06_percent": -7}}}, "about_the_shells": "No symmetry was imposed on the runs. The approximate point group has those of the crystal's operations that keep the nearby atoms within 0.07 Å (0.2 Å in a flexible network, if its bonds match), and the main spins and their couplings within 15%, in HSE06 or on a mesh if one was run. Spins and tensors are averaged over it, since the supercell and its k-point often have less symmetry than the defect. Where they split like nuclei by more than that, the group found is too low. A shell is the nuclei of one element that lie about as far from the defect's middle and whose principal values match within about 5% of the largest, by symmetry or by chance. Its values are their mean, and its place, neighbours and axis are those of one of them. Only the defect's own atoms, those with the most spin and the most strongly coupled are given, and none that lies nearly as close to the defect's image in the next cell. The values are for one frozen structure, whose spin can be gathered on fewer atoms than ESR finds. A real centre that hops or tunnels between like distortions shows their average, and one on another of the host's sites may differ.", "approximate_point_group": "Cs", "shells": [{"nucleus": "¹³⁹La", "count": 1, "role": "the defect's own", "place_Å": "0.00 1.00 0.19", "from_the_nearest_atom_with_the_most_spin_Å": 3.57, "neighbours": "7 O at 2.30 to 2.46 Å", "spin_on_each_atom": {"HSE06": 0.078, "DD-PBE0": 0.078, "r²SCAN": 0.077, "PBEsol": 0.081}, "spin_in_its_sphere_in_HSE06": {"s": 0.003, "p": 0.012, "d": 0.011, "f": 0.003}, "isotropic_a_MHz": {"HSE06": 115, "DD-PBE0": 116, "r²SCAN": 133, "PBEsol": 113}, "axial_b_MHz": {"HSE06": 28.6, "DD-PBE0": 28.8, "r²SCAN": 31.0, "PBEsol": 29.1}, "principal_values_in_HSE06_MHz": [172, 87.3, 85.7], "axis_of_b_in_HSE06": "0.00 0.95 0.30"}, {"nucleus": "²⁹Si", "count": 1, "role": "the one with the most spin in HSE06", "place_Å": "0.00 -2.25 -1.30", "neighbours": "3 O at 1.61 to 1.62 Å", "spin_on_each_atom": {"HSE06": 0.553, "DD-PBE0": 0.554, "r²SCAN": 0.549, "PBEsol": 0.515}, "spin_in_its_sphere_in_HSE06": {"s": 0.061, "p": 0.119, "d": 0.028}, "isotropic_a_MHz": {"HSE06": -543, "DD-PBE0": -545, "r²SCAN": -566, "PBEsol": -514}, "axial_b_MHz": {"HSE06": -43.8, "DD-PBE0": -44.0, "r²SCAN": -43.6, "PBEsol": -39.7}, "principal_values_in_HSE06_MHz": [-631, -500, -499], "axis_of_b_in_HSE06": "0.00 0.84 0.54"}, {"nucleus": "¹⁷O", "count": 1, "place_Å": "0.00 -3.36 -0.13", "from_the_nearest_atom_with_the_most_spin_Å": 1.61, "neighbours": "1 Si at 1.61 Å and 2 Hf at 2.21 to 2.25 Å", "spin_on_each_atom": {"HSE06": 0.088, "DD-PBE0": 0.089, "r²SCAN": 0.089, "PBEsol": 0.089}, "spin_in_its_sphere_in_HSE06": {"s": 0.007, "p": 0.063}, "isotropic_a_MHz": {"HSE06": -57.8, "DD-PBE0": -58.3, "r²SCAN": -61.5, "PBEsol": -52.5}, "core's_part_of_a_in_HSE06_MHz": 10.3, "axial_b_MHz": {"HSE06": -14.2, "DD-PBE0": -14.2, "r²SCAN": -14.5, "PBEsol": -13.7}, "principal_values_in_HSE06_MHz": [-86.1, -44.4, -43.0], "axis_of_b_in_HSE06": "0.00 0.99 -0.12", "quadrupole_coupling_eQVzz/h_MHz": {"HSE06": 3.64, "DD-PBE0": 3.64, "r²SCAN": 3.43, "PBEsol": 3.37}, "η_in_HSE06": 0.8}, {"nucleus": "¹⁷O", "count": 2, "place_Å": "1.22 -2.23 -2.36", "from_the_nearest_atom_with_the_most_spin_Å": 1.62, "neighbours": "1 Si at 1.62 Å and 2 Hf at 2.13 to 2.29 Å", "spin_on_each_atom": {"HSE06": 0.059, "DD-PBE0": 0.059, "r²SCAN": 0.06, "PBEsol": 0.061}, "spin_in_its_sphere_in_HSE06": {"s": 0.004, "p": 0.046}, "isotropic_a_MHz": {"HSE06": -32.7, "DD-PBE0": -33.0, "r²SCAN": -35.4, "PBEsol": -29.1}, "core's_part_of_a_in_HSE06_MHz": 7.73, "axial_b_MHz": {"HSE06": -10.1, "DD-PBE0": -10.1, "r²SCAN": -10.4, "PBEsol": -9.81}, "principal_values_in_HSE06_MHz": [-52.9, -22.9, -22.3], "axis_of_b_in_HSE06": "-0.30 0.59 0.75", "quadrupole_coupling_eQVzz/h_MHz": {"HSE06": -3.04, "DD-PBE0": -3.04, "r²SCAN": -2.85, "PBEsol": -2.79}, "η_in_HSE06": 0.71}, {"nucleus": "¹⁷⁷Hf", "count": 1, "place_Å": "-0.01 -5.54 0.22", "from_the_nearest_atom_with_the_most_spin_Å": 3.62, "neighbours": "8 O at 2.09 to 2.27 Å", "spin_on_each_atom": {"HSE06": 0.009, "DD-PBE0": 0.009, "r²SCAN": 0.01, "PBEsol": 0.011}, "spin_in_its_sphere_in_HSE06": {"s": 0.001, "p": 0.001, "d": 0.007}, "isotropic_a_MHz": {"HSE06": 24.8, "DD-PBE0": 24.7, "r²SCAN": 25.4, "PBEsol": 27.4}, "axial_b_MHz": {"HSE06": 2.08, "DD-PBE0": 2.08, "r²SCAN": 2.07, "PBEsol": 2.33}, "principal_values_in_HSE06_MHz": [29.0, 22.7, 22.7], "axis_of_b_in_HSE06": "0.00 1.00 -0.09"}, {"nucleus": "¹⁷O", "count": 2, "place_Å": "-2.02 -2.15 1.29", "from_the_nearest_atom_with_the_most_spin_Å": 3.29, "neighbours": "1 Si at 1.64 Å and 2 Hf at 2.11 to 2.32 Å", "spin_on_each_atom": {"HSE06": 0.021, "DD-PBE0": 0.021, "r²SCAN": 0.021, "PBEsol": 0.023}, "spin_in_its_sphere_in_HSE06": {"s": 0.001, "p": 0.007}, "isotropic_a_MHz": {"HSE06": -4.72, "DD-PBE0": -4.77, "r²SCAN": -5.69, "PBEsol": -4.26}, "core's_part_of_a_in_HSE06_MHz": 1.25, "axial_b_MHz": {"HSE06": -1.82, "DD-PBE0": -1.83, "r²SCAN": -2.12, "PBEsol": -1.9}, "principal_values_in_HSE06_MHz": [-8.36, -2.98, -2.82], "axis_of_b_in_HSE06": "-0.53 -0.50 0.68", "quadrupole_coupling_eQVzz/h_MHz": {"HSE06": -3.03, "DD-PBE0": -3.03, "r²SCAN": -2.83, "PBEsol": -2.75}, "η_in_HSE06": 0.95}, {"nucleus": "¹⁷O", "count": 1, "place_Å": "0.00 3.28 -0.15", "from_the_nearest_atom_with_the_most_spin_Å": 5.65, "neighbours": "1 Si at 1.61 Å, 1 Hf at 2.16 Å and 1 La at 2.31 Å", "spin_on_each_atom": {"HSE06": 0.005, "DD-PBE0": 0.005, "r²SCAN": 0.005, "PBEsol": 0.006}, "spin_in_its_sphere_in_HSE06": {"s": 0.001, "p": 0.004}, "isotropic_a_MHz": {"HSE06": -6.51, "DD-PBE0": -6.5, "r²SCAN": -7.2, "PBEsol": -7.25}, "core's_part_of_a_in_HSE06_MHz": 0.48, "axial_b_MHz": {"HSE06": -0.79, "DD-PBE0": -0.78, "r²SCAN": -0.91, "PBEsol": -0.94}, "principal_values_in_HSE06_MHz": [-8.08, -5.74, -5.71], "axis_of_b_in_HSE06": "0.00 1.00 -0.05", "quadrupole_coupling_eQVzz/h_MHz": {"HSE06": -2.86, "DD-PBE0": -2.87, "r²SCAN": -2.72, "PBEsol": -2.63}, "η_in_HSE06": 0.48}, {"nucleus": "¹⁷⁷Hf", "count": 1, "place_Å": "0.00 -2.32 1.86", "from_the_nearest_atom_with_the_most_spin_Å": 3.16, "neighbours": "7 O at 2.04 to 2.25 Å", "spin_on_each_atom": {"HSE06": 0.04, "DD-PBE0": 0.04, "r²SCAN": 0.039, "PBEsol": 0.048}, "spin_in_its_sphere_in_HSE06": {"p": 0.001, "d": 0.016}, "isotropic_a_MHz": {"HSE06": -4.89, "DD-PBE0": -4.93, "r²SCAN": -6.84, "PBEsol": -0.41}, "axial_b_MHz": {"HSE06": 2.01, "DD-PBE0": 1.99, "r²SCAN": 1.98, "PBEsol": 2.48}, "principal_values_in_HSE06_MHz": [-7.03, -6.77, -0.87], "axis_of_b_in_HSE06": "0.00 0.73 -0.68"}], "agreement_between_methods": {"about": "Each is against HSE06. The overlap is 1 − Σ|s − s′|/Σ(|s| + |s′|) over all atoms, and is 1 where their spins are the same. The counts and the mean are over the shells above that have a principal value of 5 MHz or more in HSE06, and the mean is of the changes' sizes, in the principal value whose axis lies nearest to that of HSE06's largest. DD-PBE0 has nearly HSE06's share of exact exchange in this host, so their agreement is little test.", "DD-PBE0": {"overlap_of_the_atoms'_spins": 1.0, "shells_with_the_same_sign_of_a": "8 of 8", "same_strongest_shell": true, "mean_change_in_the_largest_principal_value_percent": 1}, "r²SCAN": {"overlap_of_the_atoms'_spins": 0.99, "shells_with_the_same_sign_of_a": "8 of 8", "same_strongest_shell": true, "mean_change_in_the_largest_principal_value_percent": 11}, "PBEsol": {"overlap_of_the_atoms'_spins": 0.96, "shells_with_the_same_sign_of_a": "8 of 8", "same_strongest_shell": true, "mean_change_in_the_largest_principal_value_percent": 13}}, "host_crystal": {"space_group": "I4_1/amd", "primitive_cell_Å": ["3.2906 3.2906 2.9854", "-3.2906 -3.2906 2.9854", "3.2906 -3.2906 -2.9854"], "supercell_matrix": [[3, 1, 1], [-1, 0, 2], [-2, -3, -2]], "nearest_image_Å": 13.7}, "run_times": ["a rough start in PBEsol or PBEsol+U, an HSE06 relaxation, and the couplings in HSE06 and then in the three other methods, in VASP (179 atoms): 13,482 s on 16 vCPUs (Intel Xeon)."]}